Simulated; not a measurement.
{"formula": "RaMn2O3", "space_group": "Immm", "property": "electric field gradients and quadrupole couplings", "method": {"name": "r²SCAN+U (U = 1.7 eV on Mn)", "program": "dft", "known_error": "In our tests on 74 crystals, none a known magnet or with a U, 83 quadrupole couplings lay typically 10% from the measured ones, but small ones can be far off, and in four salts with nearly degenerate d orbitals Fe's Mössbauer splittings were mostly 1.6 to 3 times too large."}, "notes": ["The gradients are for atoms at rest. Vzz is the tensor's principal value of largest size. A coupling is the size of eQVzz/h, for the isotope's tabulated quadrupole moment Q (Stone, IAEA, INDC(NDS)-0833, 2021). A site's number counts its element's sites in the structure's order.", "We haven't compared a gradient at Ra with measurement, so the known error doesn't cover it.", "The gradients are those of the magnetic state, whose order, uneven filling of the orbitals or slight distortion can give a site a gradient or an asymmetry that the structure's symmetry forbids. Where it makes a site's atoms differ, the largest is given. An NQR line leaves out the hyperfine field of that order, which would split it.", "The values leave out spin–orbit coupling.", "The remaining notes are on the crystal's structure and ground state.", "Nearly all the compounds of Ra from which the hull is built are copies of like elements' compounds, so a missing competing phase is likelier than usual.", "In our tests on oxides of divalent Mn or Ni, the gap in r²SCAN with a U was mostly too narrow, by up to 1.8 eV.", "r²SCAN+U can choose the wrong magnetic order, or give one to a crystal that really has none."], "caution": "The crystal's structure or ground state is in some doubt; see the notes after the results.", "values": {"sites": {"Ra": {"Vzz_1e21_V_per_m2": 18.7, "asymmetry": 0.11}, "Mn": {"Vzz_1e21_V_per_m2": 1.01, "asymmetry": 0.03, "Vzz_axis": "along b", "isotope": "55Mn", "quadrupole_coupling_size_MHz": 8.03, "highest_NQR_line_MHz": 2.41}, "O1": {"Vzz_1e21_V_per_m2": 4.57, "asymmetry": 0.28, "isotope": "17O", "quadrupole_coupling_size_MHz": 2.83, "highest_NQR_line_MHz": 0.836}, "O2": {"Vzz_1e21_V_per_m2": -0.85, "asymmetry": 0.35, "isotope": "17O", "quadrupole_coupling_size_MHz": 0.527, "highest_NQR_line_MHz": 0.155}}}, "structure": {"cell": {"a": 4.393, "b": 3.683, "c": 10.979}, "sites": [["Ra", "2a", 0, 0, 0], ["Mn", "4i", 0, 0, 0.3111], ["O", "2c", 0.5, 0.5, 0], ["O", "4j", 0.5, 0, 0.2876]], "relaxed_in": "r²SCAN+U (U = 1.7 eV on Mn)", "starting_structure": "a guess, made by putting other elements into another crystal's structure, with its cell estimated from like compounds, by learned potentials and a fit to DFT's volumes"}, "ground_state": {"method": "r²SCAN+U", "program": "dft", "energy_above_hull_meV_per_atom": 0, "magnetic_order": "antiferromagnetic"}, "notes_on_the_results": {"notes": ["By Löwdin's projections, Mn's d orbitals hold 5.27 electrons, and dxy + dx²−y² − (dxz + dyz)/2 − dz² is +0.02, with z along the axis of Vzz. These counts move charge from anions to cations, so they compare only between sites with like neighbours, and to about 0.03 electron. A positive imbalance makes Vzz more positive, but uneven p orbitals, which aren't counted, often outweigh it.", "The remaining notes are on the crystal's structure and ground state.", "In its magnetic order, a distortion strains the crystal by up to 0.3%, which is averaged out in the structure that is given."]}, "run_times": {"this_property": ["r²SCAN+U single point with electric field gradients (12 atoms, 200 k-points, spin-polarised): 15 s on 16 vCPUs (Intel Xeon).", "r²SCAN+U single point (12 atoms, 200 k-points, spin-polarised): 29 s on 16 vCPUs (Intel Xeon).", "Together these used 12 vCPU-minutes."]}}